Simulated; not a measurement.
{"film": "amorphous In–Ga oxide (In:Ga = 1:5)", "defect": "one added H", "method": "Plane-wave PAW DFT in VASP 6.6.1, with the potentials In_d, Ga_d_GW, Zn, O and H, at 450 eV, in a periodic amorphous cell of about 72 metal atoms, made self-consistent at the one k-point (¼, ¼, ¼). Each run begins with a rough one in PBEsol, which in a charged cell gives a BRMIX warning, as it starts from neutral atoms. Every run is a single point at a structure that r²SCAN relaxed in our DFT code, in a cell that a learned potential had quenched. A defect's structure is a minimum from a search about one site. It needn't be the lowest there, nor its charge the stable one. The cell has one defect for about 100 O, and a uniform background cancels any charge. Its O are matched to the perfect film's by the least movement, which also names any vacant site, and a distance from the defect is from the nearest of that site and its H. r²SCAN and LAK are meta-GGAs, and HSE06 is a screened hybrid. A shift is a core electron's binding energy, as XPS sees it, less its element's mean in the perfect cell. An initial-state shift has no hole, and is that of the depth of r²SCAN's 1s level, for the metals too. A shift with the hole comes from the cost in total energy of taking an electron from one atom's O 1s, In 3d, Ga 2p or Zn 2p shell and out of the cell, while the valence electrons relax, without spin, and the atoms and the other core electrons are held. That cost less the 1s level's depth is set against its mean over eight O, or two atoms of that metal, drawn at random from the perfect cell, and the difference is added to the initial-state shift. A defect's cell is aligned with the perfect one on the levels of the half of the atoms that lie furthest from the defect. The atoms described are any hydroxyl's O, the nearest metal to any H on metal and, where electrons are trapped, the nearby metal or pair of metals whose spheres gain most s electrons in r²SCAN. Beside an H, those must also match the metals that hold the electrons in our DFT code. If that leaves no O or no metal, the most changed one is added, which is that within 4 Å whose 1s level the defect moves most, up or down. In, Ga and Zn count as bonded to O within 2.65, 2.35 and 2.5 Å, and to H within 2.45, 2.2 and 2.25, and H to O within 1.3.", "film's_making": "The film is modelled by 8 cubic, periodic and stoichiometric cells of 180 atoms, with no surface and no hydrogen of their own. A learned potential cooled each from a melt, at 10 K/ps from 1,900 to 700 K, at no pressure. r²SCAN relaxed the cells to zero pressure, though a cube keeps a shear stress of about 1 GPa, and aged them: it put a vacancy (neutral, and +2) or a proton at each O, or a hydride beside each metal atom, relaxed, undid that and relaxed again, and kept any form that was over 0.04 eV lower with no O–O or metal–metal bond. A wider search can still find lower ones. A sputtered or ALD film isn't made so, and its structure may differ.", "known_errors": "An initial-state shift can have the wrong sign beside a defect: in our first 450 or so defects, r²SCAN's hole added 0.4 to 1.0 eV at a hydroxyl, and took 0.3 to 1.0 eV from a metal with trapped electrons, 0.2 ± 0.1 from a hydride's metal and 0.1 ± 0.2 from an O beside a vacancy. Beside a charged defect that was alone, with no free carriers, the shifts would be roughly 0.2 eV higher for each positive charge and lower for each negative one, which can be 100% of them, and that isn't added. The few drawn atoms leave the zero of the shifts with a hole unsure by about 0.04 eV, or 8% of a shift of 0.5 eV. In five defects' cells, a cutoff of 600 eV or four k-points moved r²SCAN's shifts by at most 0.01 eV, or 2% of their mean size. Between gases, such shifts were within about 5% of those of PySCF with all electrons, though each metal had only two or three gases. No larger cell was tried, and no second code has repeated a film.", "lab_check": "Against hydroxyls' measured O 1s shifts in eight crystalline hydroxides and oxyhydroxides, r²SCAN's were 14% (0.16 eV) off on average, mostly too small, which passes our bar of 25%. LAK's and HSE06's were 12% off. In amorphous InGaZnO₄, ZnGa₂O₄ and ZnAl₂O₄, seven separations of O 1s from a metal's line, less the same in that metal's own oxide, were 92% (0.23 eV) off in r²SCAN, which misses that bar, though the sources themselves scatter by 0.1 to 0.3 eV. The shifts of metal–metal bonds in GaSe and InSe had the right sign and were 33% too small, but are too few for a test. No shift at a vacancy or a hydride was checked.", "series": "XPS shifts: added H atoms in amorphous In–Ga oxide (In:Ga = 1:5)", "cell": {"name": "cell 3, site 161", "atoms_with_no_defect": "In12 Ga60 O108", "side_Å": 13.06, "film's_density_g/cm³": 5.5}, "charge": "+1", "hydrogen_is": "a hydroxyl", "atoms_within_4_Å_of_the_defect_or_described_below,_by_their_numbers_in_this_cell,_xyz_in_Å": "H 180: 0.00 0.00 0.00; O 83: -0.87 0.53 0.08; O 177: 1.37 -0.69 -0.16; Ga 24: -1.24 1.35 -1.54; Ga 48: 1.72 0.08 -1.77; In 11: -0.91 0.87 2.17; O 148: 0.21 -1.04 2.40; O 169: -0.79 -2.51 -0.28; Ga 16: 1.06 -2.43 0.24; O 113: 0.05 0.54 -2.61; O 130: 1.34 1.43 1.81; O 170: 2.49 1.69 -1.28; Ga 54: 1.76 -0.06 2.80; Ga 32: 2.54 2.06 0.56; Ga 46: -2.32 -2.37 0.77; O 73: -0.83 3.14 -1.66; O 81: -3.09 1.26 -1.54; Ga 21: -1.23 -2.77 -2.11; O 161: -3.57 -1.02 0.46; O 156: -1.30 2.91 1.99; O 80: -2.51 -0.29 2.94; O 179: 0.14 -2.30 -3.23; O 109: -2.72 -1.71 -2.34", "atoms": [{"line": "O 1s of atom 83", "is": "a hydroxyl's O", "neighbours_(and_how_many_O_each_metal_has)": "Ga at 1.85 Å (4 O), In at 2.12 Å (6 O); H at 1.019 Å", "from_the_defect_Å": 1.02, "in_the_perfect_film": "Ga at 1.86 Å (4 O), Ga at 1.99 Å (4 O), In at 2.09 Å (6 O)", "moved_from_there_Å": 0.61, "initial-state_shift_in_r²SCAN_eV": 0.22, "of_which_the_change_from_the_perfect_film_eV": 0.5, "shift_with_the_hole_eV": {"r²SCAN": 0.69, "LAK": 0.81, "HSE06": 0.69}}, {"line": "In 3d of atom 11", "is": "the most changed metal within 4 Å", "neighbours": "O at 2.08, 2.12, 2.13, 2.17, 2.23 and 2.35 Å; nearest metal Ga at 2.90 Å", "from_the_defect_Å": 2.51, "in_the_perfect_film": "O at 2.08, 2.09, 2.14, 2.17, 2.23 and 2.26 Å; nearest metal Ga at 2.85 Å", "moved_from_there_Å": 0.09, "initial-state_shift_in_r²SCAN_eV": -0.11, "of_which_the_change_from_the_perfect_film_eV": 0.28, "shift_with_the_hole_eV": {"r²SCAN": 0.01, "LAK": 0.02, "HSE06": 0.01}}], "other_atoms_within_4_Å": {"columns": "the atom (and its neighbours), its distance from the defect in Å, its initial-state shift in r²SCAN, and the change in that from the perfect film, in eV", "rows": ["O 177 (Ga2) 1.54 -0.63 0.42", "Ga 24 (4 O) 2.40 0.30 -0.04", "Ga 48 (4 O) 2.47 -0.14 0.18", "O 148 (InGa2) 2.62 0.32 0.16", "O 169 (Ga3) 2.65 0.83 0.21", "Ga 16 (4 O) 2.66 0.14 0.16", "O 113 (InGa2) 2.67 0.54 0.04", "O 130 (InGa2) 2.67 -0.20 -0.14", "O 170 (Ga3) 3.27 -0.09 0.06", "Ga 54 (4 O) 3.31 -0.02 -0.03", "Ga 32 (4 O) 3.32 0.16 -0.05", "Ga 46 (4 O) 3.40 0.69 0.00", "O 73 (Ga3) 3.65 0.33 0.00", "O 81 (Ga3) 3.68 0.50 0.15", "Ga 21 (4 O) 3.69 0.53 0.16", "O 161 (Ga3) 3.74 0.36 0.33", "O 156 (InGa2) 3.76 -0.08 -0.05", "O 80 (InGa2) 3.88 -0.09 0.10", "O 179 (InGa2) 3.97 0.41 0.12", "O 109 (Ga3) 3.98 0.24 0.16"]}, "initial-state_shifts_in_r²SCAN_of_the_cell's_107_O_other_than_a_hydroxyl's": {"mean_change_from_the_perfect_film_of_the_13_within_4_Å_eV": 0.12, "greatest_eV": {"here": 0.97, "at_the_same_sites_in_the_perfect_film": 0.94}, "number_over_+0.8_eV": {"here": 4, "at_the_same_sites_in_the_perfect_film": 2}}, "rough_addition_to_the_shifts_beside_the_defect_if_it_were_alone,_with_no_background_or_free_carriers,_as_a_point_charge_in_the_film's_calculated_static_permittivity_eV": 0.22, "mean_seconds_for_one_hole_on_16_vCPUs,_with_the_last_two_starting_from_r²SCAN's_orbitals": {"the start in PBEsol": 338, "r²SCAN": 464, "LAK": 572, "HSE06": 3500}, "run_times": ["r²SCAN ground state, with core levels and field gradients, in VASP, 2 runs (180 to 181 atoms): 642 to 688 s each on 16 vCPUs (AMD EPYC, Intel Xeon).", "single points with a core hole in r²SCAN, then LAK, then HSE06, in VASP, 2 runs (181 atoms): 4,625 to 5,126 s each on 16 vCPUs (AMD EPYC).", "LAK ground state, with core levels and field gradients, in VASP (181 atoms): 761 s on 16 vCPUs (Intel Xeon).", "HSE06 ground state, with core levels and field gradients, in VASP (181 atoms): 3,172 s on 16 vCPUs (AMD EPYC)."]}